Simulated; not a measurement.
{"formula": "CaHf4S8", "space_group": "R-3m", "property": "plasma frequency and Fermi velocity", "method": {"name": "r²SCAN", "program": "The DFT code and BoltzTraP2 26.3.1", "known_error": "In our tests on 28 metals, its plasma frequencies missed the measured ones by 13% in the median and were mostly too high, most of all in the magnets Fe and FeSn, at 1.7 and 2.6 times the measured."}, "notes": ["BoltzTraP2 interpolated the bands from 231 irreducible k-points. The sums over the Fermi surface are at 300 K, without spin–orbit coupling. The plasma frequency is Drude's, unscreened. All electrons are taken to have one mean free path λ, which isn't calculated. Correlations that make electrons heavier are left out."], "structure": {"cell": {"a": 7.223, "c": 19.947}, "sites": [["Ca", "3a", 0, 0, 0], ["Hf", "3b", 0, 0, 0.5], ["Hf", "9d", 0.5, 0, 0.5], ["S", "6c", 0, 0, 0.2396], ["S", "18h", 0.1651, 0.8349, 0.5749]], "relaxed_in": "r²SCAN", "starting_structure": "a calculated one from the Alexandria database"}, "values": {"plasma_frequency_eV": 3.1, "rms_fermi_velocity_1e5_m_per_s": 5.18, "resistivity_times_mean_free_path_1e-16_ohm_m2": 27.2, "lowest_plasma_frequency_eV": 1.34, "highest_plasma_frequency_eV": 3.68, "resistivity_times_mean_free_path_along_best_axis_1e-16_ohm_m2": 19.5, "resistivity_times_mean_free_path_along_worst_axis_1e-16_ohm_m2": 130}, "ground_state": {"method": "r²SCAN", "program": "dft", "energy_above_hull_meV_per_atom": 0, "magnetic_order": "none"}, "notes_on_the_results": {"notes": ["The plasma frequency is 3.68 eV in the ab plane and 1.34 along c, with a root mean square of 3.10. On their own k-mesh, these sums have 0.32 states per eV and atom at the Fermi level.", "The resistivity times λ is 19.5 × 10⁻¹⁶ Ω m² in the ab plane and 130 along c, with a harmonic mean of 27.2."]}, "run_times": {"this_property": ["r²SCAN single point with band energies, 5 runs (13 atoms, 196 k-points): from 11 s (bands at 85 k-points) to 45 s (bands at 320 k-points) on 16 vCPUs (AMD EPYC), summing to 2.1 min.", "BoltzTraP2, band interpolation and Boltzmann transport, 3 runs (13 atoms, 3 bands): from 2 s (40 irreducible k-points) to 3 s (231 irreducible k-points) on 4 vCPUs (Intel Xeon), summing to 7 s.", "Together these used 34 vCPU-minutes."]}}